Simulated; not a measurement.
{"formula": "SrSO4", "space_group": "Pnma", "property": "the electronic and static permittivities, Born charges and optical vibrations at Γ", "method": {"name": "the dielectric response, starting from the crystal as relaxed in r²SCANh", "program": "our DFT code", "run_in": "r²SCANh", "as_run": ["Our DFT code calculated the response to a field and the vibrations at Γ by perturbation theory in r²SCANh, for the relaxed crystal. The force constants come from a coarser k-mesh than usual, and are corrected by the change that r²SCAN shows between the two."], "by_quantity": ["birefringence: r²SCANh, of the electrons alone, at long wavelengths; in size", "refractive index: r²SCANh, of the electrons alone, at long wavelengths"], "in_general": "Perturbation theory gives the electronic permittivity and, except in most magnets, the Born charges. Where it can't take the ground state's functional, another stands in. Harmonic vibrations give the ions' part. Against measurements, r²SCAN's electronic permittivity was typically 5% off (HSE06's 2%), at worst 31% high or 66% low, and the top frequency 3%. Across 120 crystals, r²SCAN's static permittivity was typically 4% off below 20, and 21% above. Our DFT code gives the electrons' response and force constants. A repeat uses VASP. Our own scripts take slopes where runs give only forces or Berry phases, impose symmetry and sum rules, find the modes, and apply Gonze and Lee's formulas."}, "notes": ["Our DFT code calculated the response to a field and the vibrations at Γ by perturbation theory in r²SCANh, for the relaxed crystal. The force constants come from a coarser k-mesh than usual, and are corrected by the change that r²SCAN shows between the two."], "caution": "Some of these results are doubtful; see the notes after them.", "values": {"electronic_permittivity": 2.62, "static_permittivity": null, "refractive_index": 1.62, "birefringence": 0.011, "lowest_optical_vibration_at_Γ_in_cm⁻¹": -10, "highest_vibration_at_Γ_without_the_longitudinal_shift_in_cm⁻¹": 1267, "highest_vibration_at_Γ_with_the_longitudinal_shift_in_cm⁻¹": 1286}, "structure": {"cell": {"a": 8.339, "b": 5.348, "c": 6.869}, "sites": [["Sr", "4c", 0.1837, 0.25, 0.1571], ["S", "4c", 0.0629, 0.25, 0.6839], ["O", "4c", 0.1949, 0.25, 0.5419], ["O", "4c", 0.4059, 0.25, 0.9097], ["O", "8d", 0.078, 0.0256, 0.8098]], "relaxed_in": "r²SCANh", "starting_structure": "a measured one from the Crystallography Open Database"}, "notes_on_the_results": {"notes": ["Electronic permittivity ε∞, with the ions held: 2.65 along a, 2.61 along b and 2.61 along c, with a mean of 2.62. Well below the gap and above the vibrations, the mean gives a refractive index of 1.620, and the birefringence is 0.011.", "Born charges in e, as means over directions: Sr +2.61 (principal values +2.42, +2.52 and +2.89), S +3.51, O1 −1.50 (principal values −2.19, −1.18 and −1.12), O2 −1.50 (principal values −2.43, −1.05 and −1.00), O3 −1.56 (principal values −2.26, −1.26 and −1.18).", "The static permittivity is too unsure to count as a result. It rests on a polar vibration so soft, at 44 cm⁻¹, that a small error in the forces would change it by more than a fifth. As calculated, the static permittivity would be 7.79 along a, 35.0 along b and 8.72 along c, with a mean of 17.2.", "Optical vibrations at Γ, without the longitudinal shift, run from 10i to 1267 cm⁻¹, and number 69. The lowest one's kinetic energy is 61% Sr and 38% O, and the highest one's 56% O and 44% S. With the field that a long polar wave brings, the highest frequency in any direction is 1286 cm⁻¹.", "By site, the lowest vibration's kinetic energy is 61% Sr, 18% O2 and 15% O3."], "on_the_method": {"caveats": ["The static permittivity is too unsure to count as a result. It rests on a polar vibration so soft, at 44 cm⁻¹, that a small error in the forces would change it by more than a fifth."]}}, "run_times": {"this_calculation": ["Our DFT code, r²SCANh DFPT Γ-point phonons with their ground state (24 atoms, 12 k-points): 29 min on 16 vCPUs (AMD EPYC).", "Our DFT code, r²SCAN DFPT Γ-point phonons with their ground state, 2 runs (24 atoms): 2.9 min (12 k-points) and 6.7 min (36 k-points) on 16 vCPUs (AMD EPYC).", "Our DFT code, r²SCANh single point (24 atoms, 12 k-points): 42 s on 16 vCPUs (AMD EPYC).", "Our DFT code, r²SCANh DFPT permittivity and Born charges with their ground state (24 atoms, 12 k-points): 6.5 min on 16 vCPUs (Intel Xeon).", "Together these used 12 vCPU-hours."]}}